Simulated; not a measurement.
{"formula": "NiMn4O8", "space_group": "C2/m", "property": "relaxed structure and formation energy", "method": {"name": "r²SCAN+U (U = 2.4 eV on Ni and 1.7 eV on Mn)", "program": "dft", "known_error": "On oxides and halides with a U in our tests, it missed measured formation enthalpies by 0.03 eV per atom and volumes by 1% on average. Its competing phases and elements may have used any of our builds. Put on one zero, their energies agreed within 0.13 meV per atom in nine of ten, but about one magnetic run in fifty ended in another state."}, "notes": ["A learned potential took the relaxation's first steps, and DFT finished it. No distortion of lower symmetry was looked for, except any that an order of spins or orbitals brings, so the crystal may be unstable against one.", "The hull is built from a list of measured and predicted phases of these elements, in the same method. Most of those were relaxed by a learned potential and then loosely by DFT, which in a few left the potential's cell as it was.", "The energies of the metals with a U, and of O₂, F₂ and Cl₂, each have a shift that is fitted to measured formation enthalpies.", "A label such as Mn1 counts that element's sites, in the structure's order.", "The formation energy is relative to Ni's fitted energy, Mn's fitted energy and O₂'s fitted energy.", "In our tests on oxides, the gap in r²SCAN with a U missed measured ones by 0.5 eV on average, and was about as often too wide as too narrow.", "r²SCAN+U can choose the wrong magnetic order, or give one to a crystal that really has none."], "caution": "Some of these results are doubtful; see the notes after them.", "structure": {"cell": {"a": 9.719, "b": 5.674, "c": 6.759, "beta": 128.57}, "sites": [["Ni", "2a", 0, 0, 0], ["Mn", "4h", 0, 0.2521, 0.5], ["Mn", "4i", 0.2714, 0, 0.0047], ["O", "4i", 0.0196, 0, 0.7073], ["O", "4i", 0.4997, 0, 0.6912], ["O", "8j", 0.2074, 0.2308, 0.1422]], "relaxed_in": "r²SCAN+U (U = 2.4 eV on Ni and 1.7 eV on Mn)", "before_relaxation": {"source": "a calculated one from the Alexandria database", "space_group": "C2/m", "cell": {"a": 9.892, "b": 5.793, "c": 6.942, "beta": 129.42}, "sites": [["Ni", "2a", 0, 0, 0], ["Mn", "4h", 0, 0.2525, 0.5], ["Mn", "4i", 0.2707, 0, 0.0046], ["O", "4i", 0.0174, 0, 0.7047], ["O", "4i", 0.4974, 0, 0.6871], ["O", "8j", 0.2069, 0.2304, 0.1397]]}}, "values": {"formation_energy_eV_per_atom": -1.776, "energy_above_hull_meV_per_atom": 61, "band_gap_eV": 1.48, "gap_is_direct": false, "least_direct_gap_eV": 1.64, "density_g_per_cm3": 4.63, "volume_Å3_per_atom": 11.21, "magnetic_order": "ferrimagnetic", "kind_of_order_is_decided_in_this_method": true, "net_moment_μB_per_formula_unit": 12.0, "dimensions_of_bonding": 3, "is_polar": false, "nearest_neighbours_Å": {"Mn–O": 1.86, "Ni–O": 2.07}, "neighbours": {"Ni": "6 O (4 at 2.07 and 2 at 2.10 Å) [NiO₆ octahedron, angles 78 to 102°]", "Mn1": "6 O (2 at 1.91, 2 at 1.93 and 2 at 2.32 Å) [MnO₆ octahedron, uneven bonds, angles 77 to 107°]", "Mn2": "6 O at 1.86 to 1.97 Å [MnO₆ octahedron, angles 83 to 107°]", "O1": "3 Mn (2 at 1.93 and 1 at 1.97 Å) and 1 Ni at 2.10 Å", "O2": "3 Mn (1 at 1.86 and 2 at 1.91 Å)", "O3": "3 Mn (1 at 1.90, 1 at 1.92 and 1 at 2.32 Å) and 1 Ni at 2.07 Å"}, "shortest_distances_of_other_pairs_Å": {"Ni–Mn": 2.62, "Mn–Mn": 2.81}, "lowest_mixture_of_other_formulas": [{"formula": "Mn5O8", "space_group": "C2/m", "share_of_atoms": 0.5, "formation_energy_eV_per_atom": -1.976, "structure_is_from": "the Materials Project"}, {"formula": "NiMnO3", "space_group": "R-3", "share_of_atoms": 0.385, "formation_energy_eV_per_atom": -1.655, "structure_is_from": "the Materials Project"}, {"formula": "MnO2", "space_group": "P4_2/mnm", "share_of_atoms": 0.115, "formation_energy_eV_per_atom": -1.836, "structure_is_from": "the Materials Project"}], "energy_above_that_mixture_meV_per_atom": 61}, "notes_on_the_results": {"notes": ["Through its 6 O, Ni shares faces with 2 Mn, and corners with 12 Mn. Through its 6 O, Mn1 shares edges with 6 Mn, and corners with 4 Ni. Through its 6 O, Mn2 shares a face with 1 Ni, edges with 6 Mn, and corners with 2 Ni.", "Learned potentials relaxed some other structures of this formula and put them higher, and DFT didn't calculate them, so one may still be lower.", "The relaxed crystal is itself among the listed phases, one from Alexandria.", "Occupations of the d shells' natural orbitals, out of 1 for each spin, with U = 1.7 eV on Mn and 2.4 eV on Ni: Ni, majority 1.00 × 2, 0.99 × 3 and minority 1.00, 0.99 × 2, 0.17, 0.14; Mn1, majority 1.00, 0.99 × 2, 0.98, 0.47 and minority 0.26, 0.14, 0.09, 0.06, 0.05; Mn2, majority 0.99 × 3, 0.52, 0.51 and minority 0.33, 0.30, 0.12 × 3.", "The electrons with a U may settle in several states, and this is the lowest that a search found in this cell.", "The band gap is indirect, from the zone-boundary point k = (1, 0, −0.5) to the zone-boundary point k = (1, 0, 0). Both edges of the gap belong to the majority spin. The least direct gap within one spin lies at a point near k = (1, 0.28, −0.5). Here k is in the reciprocal axes of the conventional cell."]}, "run_times": {"relaxation_and_ground_state": ["The learned potential PET-OMat, first guess at the structure, which DFT may not use (13 atoms): 13 s on 4 vCPUs (AMD EPYC).", "r²SCAN+U single point, 14 runs (13 atoms, spin-polarised): from 10 s (45 k-points, light settings) to 20 s (4×4×4 k-mesh, light settings) on 4 vCPUs (AMD EPYC), summing to 3.4 min.", "r²SCAN+U single point, 18 runs (spin-polarised): from 7 s (26 atoms, 32 k-points, light settings) to 14 s (13 atoms, 294 k-points) on 16 vCPUs (AMD EPYC), summing to 2.9 min.", "r²SCAN+U search for the lowest filling of the orbitals, 2 runs (13 atoms, 18 k-points, spin-polarised, light settings): 10 to 22 s each on 4 vCPUs (AMD EPYC).", "r²SCAN+U relaxation, 2 runs (13 atoms, spin-polarised, 6 steps): 11 s (4×4×4 k-mesh) and 19 s (5×5×5 k-mesh) on 16 vCPUs (AMD EPYC).", "r²SCAN+U single point with band energies, 3 runs (13 atoms, 294 k-points, spin-polarised): from 16 s (bands at 34 k-points) to 23 s (bands at 30 k-points) on 16 vCPUs (AMD EPYC), summing to 62 s.", "Together these used 87 vCPU-minutes."]}}